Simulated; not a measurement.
{"formula": "Zr5VSb2", "space_group": "I4/mcm", "property": "relaxed structure and formation energy", "method": {"name": "r²SCAN", "program": "dft", "known_error": "On magnetic metals in our tests, it missed measured formation enthalpies by 0.08 eV per atom and volumes by 2% on average. Its competing phases and elements may have used any of our builds. Put on one zero, their energies agreed within 0.13 meV per atom in nine of ten, but about one magnetic run in fifty ended in another state."}, "notes": ["A learned potential took the relaxation's first steps, and DFT finished it. No distortion of lower symmetry was looked for, except any that an order of spins or orbitals brings, so the crystal may be unstable against one.", "The values with spin–orbit coupling rest on a further run, with no atom moved and the spins started along c. All the others leave it out.", "The hull is built from a list of measured and predicted phases of these elements, in the same method. Most of those were relaxed by a learned potential and then loosely by DFT, which in a few left the potential's cell as it was.", "In our tests the cohesive energies of 22 transition metals missed by 0.4 eV per atom on average, and a compound carries its elements' errors in proportion.", "The states at the Fermi level are averaged over about 0.1 eV.", "A label such as Zr1 counts that element's sites, in the structure's order.", "The formation energy is relative to ω-Zr (lower in r²SCAN than its usual form), bcc V and rhombohedral Sb.", "Our list of phases has no other structure of this formula, so none was compared."], "caution": "Some of these results are doubtful; see the notes after them.", "values": {"formation_energy_eV_per_atom": -0.562, "energy_above_hull_meV_per_atom": 6, "cohesive_energy_eV_per_atom": 5.34, "band_gap_eV": 0.0, "states_at_fermi_level_per_eV_per_atom": 0.86, "unenhanced_sommerfeld_coefficient_mJ_per_K2_per_mol_of_atoms": 2.03, "density_g_per_cm3": 7.16, "volume_Å3_per_atom": 21.75, "magnetic_order": "antiferromagnetic", "kind_of_order_is_decided_in_this_method": true, "net_moment_μB_per_formula_unit": 0.0, "formation_energy_with_spin_orbit_eV_per_atom": -0.562, "band_gap_with_spin_orbit_eV": 0.0, "states_at_fermi_level_with_spin_orbit_per_eV_per_atom": 0.86, "dimensions_of_bonding": 3, "is_polar": false, "nearest_neighbours_Å": {"V–V": 2.79, "Zr–Zr": 2.79, "Zr–V": 2.83, "Zr–Sb": 2.92}, "neighbours": {"Zr1": "10 Zr (2 at 2.79 and 8 at 3.65 Å) and 4 Sb at 2.92 Å", "Zr2": "2 V at 2.83 Å, 4 Sb (1 at 2.98, 1 at 3.03 and 2 at 3.30 Å) and 9 Zr at 3.26 to 3.65 Å", "V": "2 V at 2.79 Å and 8 Zr at 2.83 Å", "Sb": "10 Zr at 2.92 to 3.30 Å"}, "shortest_distances_of_other_pairs_Å": {"Sb–Sb": 3.94}, "lowest_mixture_of_other_formulas": [{"formula": "Zr3Sb", "space_group": "I-4", "share_of_atoms": 0.5, "formation_energy_eV_per_atom": -0.577, "structure_is_from": "the Materials Project"}, {"formula": "Zr2Sb", "space_group": "I4/mmm", "share_of_atoms": 0.375, "formation_energy_eV_per_atom": -0.745, "structure_is_from": "the Materials Project"}, {"formula": "V", "share_of_atoms": 0.125}], "energy_above_that_mixture_meV_per_atom": 6}, "structure": {"cell": {"a": 11.167, "c": 5.581}, "sites": [["Zr", "4b", 0, 0.5, 0.25], ["Zr", "16k", 0.0752, 0.2071, 0], ["V", "4a", 0, 0, 0.25], ["Sb", "8h", 0.1621, 0.6621, 0]], "relaxed_in": "r²SCAN", "before_relaxation": {"source": "a calculated one, made by putting other elements into a structure from the Materials Project or the Crystallography Open Database and relaxing it with the learned potential PET-OMat", "space_group": "I4/mcm", "cell": {"a": 11.176, "c": 5.586}, "sites": [["Zr", "4b", 0, 0.5, 0.25], ["Zr", "16k", 0.0744, 0.2071, 0], ["V", "4a", 0, 0, 0.25], ["Sb", "8h", 0.1624, 0.6624, 0]]}}, "notes_on_the_results": {"notes": ["DFT often gives a metal weak moments that the real one lacks, so this one's may not be real."]}, "run_times": {"relaxation_and_ground_state": ["The learned potential PET-OMat, first guess at the structure, which DFT may not use (16 atoms): 14 s on 4 vCPUs (AMD EPYC).", "r²SCAN single point, 4 runs (16 atoms): from 19 s (160 k-points, light settings) to 31 s (24 k-points, spin-polarised) on 4 vCPUs (AMD EPYC), summing to 89 s.", "r²SCAN single point, 11 runs: from 11 s (16 atoms, 160 k-points, spin-polarised, light settings) to 2.1 min (32 atoms, 96 k-points, spin-polarised, light settings) on 16 vCPUs (AMD EPYC), summing to 6.9 min.", "r²SCAN relaxation, 3 runs (16 atoms, 160 k-points): from 12 s (5 steps) to 48 s (spin-polarised, 4 steps) on 16 vCPUs (AMD EPYC), summing to 73 s.", "r²SCAN single point with band energies (16 atoms, 320 k-points, bands at 82 k-points, spin-polarised): 60 s on 16 vCPUs (AMD EPYC).", "r²SCAN single point with density of states (16 atoms, 81 k-points, 648-point k-mesh for the density of states, spin-polarised): 36 s on 16 vCPUs (AMD EPYC).", "r²SCAN+SOC single point with density of states (16 atoms, 81 k-points, 648-point k-mesh for the density of states): 1.8 min on 16 vCPUs (AMD EPYC).", "Together these used 3.2 vCPU-hours."]}}